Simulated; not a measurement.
{"formula": "NaBa3SbO6", "space_group": "R-3c", "property": "relaxed structure and formation energy", "method": {"name": "r²SCAN", "program": "dft", "known_error": "On oxides and halides in our tests, it missed measured formation enthalpies by 0.07 eV per atom and volumes by 1% on average. Its competing phases and elements may have used any of our builds. Put on one zero, their energies agreed within 0.13 meV per atom in nine of ten, but about one magnetic run in fifty ended in another state."}, "notes": ["A learned potential took the relaxation's first steps, and DFT finished it. No distortion of lower symmetry was looked for, except any that an order of spins or orbitals brings, so the crystal may be unstable against one.", "The values with spin–orbit coupling rest on a further run, with no atom moved. All the others leave it out.", "The hull is built from a list of measured and predicted phases of these elements, in the same method. Most of those were relaxed by a learned potential and then loosely by DFT, which in a few left the potential's cell as it was.", "The formation energy is relative to bcc Na, bcc Ba, rhombohedral Sb and O₂ molecules.", "Our list of phases has no other structure of this formula, so none was compared.", "The gap in r²SCAN is typically 20 to 30% too narrow, by our tests."], "values": {"formation_energy_eV_per_atom": -2.521, "energy_above_hull_meV_per_atom": 0, "cohesive_energy_eV_per_atom": 4.96, "band_gap_eV": 3.71, "gap_is_direct": false, "least_direct_gap_eV": 3.85, "density_g_per_cm3": 5.94, "volume_Å3_per_atom": 16.59, "magnetic_order": "none", "formation_energy_with_spin_orbit_eV_per_atom": -2.518, "band_gap_with_spin_orbit_eV": 3.71, "least_direct_gap_with_spin_orbit_eV": 3.84, "dimensions_of_bonding": 3, "is_polar": false, "nearest_neighbours_Å": {"Sb–O": 2.02, "Na–O": 2.44, "Ba–O": 2.68}, "neighbours": {"Na": "6 O at 2.44 Å [distorted NaO₆ trigonal prism]", "Ba": "8 O at 2.68 to 2.99 Å", "Sb": "6 O at 2.02 Å [SbO₆ octahedron]", "O": "1 Sb at 2.02 Å, 1 Na at 2.44 Å and 4 Ba at 2.68 to 2.99 Å"}, "shortest_distances_of_other_pairs_Å": {"Na–Sb": 2.99, "Ba–Sb": 3.49, "Na–Ba": 3.6, "Ba–Ba": 3.89}, "lowest_mixture_of_other_formulas": [{"formula": "Ba5Sb2O10", "space_group": "Cmc2_1", "share_of_atoms": 0.515, "formation_energy_eV_per_atom": -2.533, "structure_is_by_analogy": true}, {"formula": "BaO", "space_group": "Fm-3m", "share_of_atoms": 0.242, "formation_energy_eV_per_atom": -2.759, "structure_is_from": "the Materials Project"}, {"formula": "Na3SbO4", "space_group": "P2/c", "share_of_atoms": 0.242, "formation_energy_eV_per_atom": -1.829, "structure_is_from": "the Materials Project"}], "energy_above_that_mixture_meV_per_atom": -104}, "structure": {"cell": {"a": 10.283, "c": 11.958}, "sites": [["Na", "6a", 0, 0, 0.25], ["Ba", "18e", 0.3502, 0, 0.25], ["Sb", "6b", 0, 0, 0], ["O", "36f", 0.0176, 0.1677, 0.4012]], "relaxed_in": "r²SCAN", "before_relaxation": {"source": "a calculated one from the Materials Project", "space_group": "R-3c", "cell": {"a": 10.399, "c": 12.14}, "sites": [["Na", "6a", 0, 0, 0.25], ["Ba", "18e", 0.3505, 0, 0.25], ["Sb", "6b", 0, 0, 0], ["O", "36f", 0.0179, 0.1684, 0.4013]]}}, "notes_on_the_results": {"notes": ["Through its 6 O, Na shares faces with 2 Sb, edges with 9 Ba, and corners with 6 Ba. Through its 8 O, Ba shares faces with 4 Ba and 2 Sb, edges with 3 Na and 4 Ba, and corners with 2 Na, 4 Ba and 2 Sb. Through its 6 O, Sb shares faces with 2 Na and 6 Ba, and corners with 6 Ba.", "The relaxed crystal is itself among the listed phases, one from the Materials Project, and the Materials Project or the COD lists a sample in its space group.", "No moments survive from a start with parallel spins.", "The band gap is indirect, from the zone-boundary point k = (0.5, 0.5, 0) to Γ. The least direct gap lies at Γ. Here k is in the reciprocal axes of the conventional cell."]}, "run_times": {"relaxation_and_ground_state": ["r²SCAN single point, 3 runs (22 atoms): from 8 s (3×3×3 k-mesh) to 18 s (112 k-points) on 4 vCPUs (AMD EPYC), summing to 42 s.", "r²SCAN relaxation (22 atoms, 32 k-points, 5 steps): 9 s on 16 vCPUs (AMD EPYC).", "r²SCAN single point with band energies (22 atoms, 32 k-points, bands at 42 k-points): 11 s on 16 vCPUs (AMD EPYC).", "r²SCAN single point with band energies, 2 runs (22 atoms, 32 k-points): 14 s (bands at 11 k-points) and 19 s (bands at 19 k-points) on 4 vCPUs (AMD EPYC).", "r²SCAN+SOC single point with band energies (22 atoms, 3×3×3 k-mesh, bands at 10 k-points): 15 s on 16 vCPUs (AMD EPYC).", "Together these used 14 vCPU-minutes."]}}